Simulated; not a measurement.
{"title": "H* + H* → H₂(g), at two neighbouring atoms of a step's edge (Si–H and Ge–H) on H-covered Si(001)-2×1 with unrebonded SB steps", "sort": "recombinative desorption", "process": "epitaxy on Si from the vapour, or its doping, pretreatment or contamination", "equation": "H* + H* → H₂(g)", "surface": "H-covered Si(001)-2×1 with unrebonded SB steps: a strip of the top layer, three dimers long, that repeats every eight surface spacings. The steps cross its dimer rows, and each atom of their edges keeps a dangling bond. Each dangling bond bears H. The site is two neighbouring atoms of a step's edge (Si and Ge), which each bear H. In the equation, * marks a group on the surface.", "series": [{"series": "recombinative desorption, as the face changes (reaction: H* + H* → H₂(g); crystal: Si; cover of the other sites: H; site's atoms: Si and Ge)", "what_changes": "the face", "here": "(001)-2×1 with unrebonded SB steps, at two neighbouring atoms of a step's edge (Si–H and Ge–H)"}, {"series": "recombinative desorption, as the site's atoms change (reaction: H* + H* → H₂(g); crystal: Si; face: (001)-2×1 with unrebonded SB steps; cover of the other sites: H; site: two neighbouring atoms of a step's edge)", "what_changes": "the site's atoms", "here": "at two neighbouring atoms of a step's edge (Si–H and Ge–H)"}, {"series": "recombinative desorption, as the reaction changes (crystal: Si; face: (001)-2×1 with unrebonded SB steps; cover of the other sites: H; site: two neighbouring atoms of a step's edge; site's atoms: Si and Ge)", "what_changes": "the reaction", "here": "H* + H* → H₂(g), at two neighbouring atoms of a step's edge (Si–H and Ge–H)"}], "method": {"slab": "The slab has 7 atomic layers, and was built at the bulk's r²SCAN+rVV10 lattice constants. Its lowest two layers are held, as is the underside's ending of H. The top's reconstruction and cover were chosen, and weren't tested against others. For this record DFT relaxed all but the 128 held atoms of the slab's 304 (GeSi₂₀₃H₁₀₀), in a periodic cell of 15.37 by 30.75 Å at 90° (4.73 nm²) that is 22.5 Å high.", "dft": "Plane-wave PAW DFT in our DFT code, with a cutoff of 510 eV (around which the plane waves fade out), the single k-point (0.25, 0.25), Gaussian smearing of 0.02 eV and a dipole correction. Each gas is one molecule in a box, at the same cutoff. Structures were converged on r²SCAN+rVV10's own forces, to 0.03 eV/Å unless a doubt says otherwise, by our optimiser, in which a learned potential only chooses the next point. Each energy is then a single point with a search for lower electronic states, magnetic ones included. The values in HSE06-D3(BJ), rev-vdW-DF2 and RPBE are such single points on r²SCAN+rVV10's structures, and not those methods' own minima or saddles. RPBE has no dispersion term, so can put a state that dispersion binds, as it does a large adsorbed molecule, far too high.", "search": "Paths were searched with the potential PET-MAD (PET-MAD-S 1.6, learned from r²SCAN without spin), with D3(BJ) added. From 1 choice of reacting atoms it relaxed 95 poses with the bonds half made, tried to climb from 1 of them to saddles, and drove the bonds from 10 other starts, and found 11 paths, repeats included. One of the lowest paths was then tried in DFT. Each saddle has a negative curvature in DFT, and was followed down on both sides. A lower path, or another reaction altogether, may exist.", "clusters": "A value “on a cluster” is the slab's in HSE06-D3(BJ), plus the named method's less HSE06-D3(BJ)'s on H14GeSi6, which is cut from each structure around the reacting atoms, with H on its 10 cut bonds. A gas is its own cluster. Those runs are our DFT code's, all-electron and scalar-relativistic, with the functionals in x2c-TZVPPall with added diffuse functions, and with no counterpoise correction. CCSD(T) is on restricted Hartree–Fock orbitals, with a frozen core and frozen natural orbitals, in x2c-TZVPPall, and MP2 adds the step to x2c-QZVPPall with diffuse functions, without extrapolating. Whatever the cluster leaves out, such as most of a molecule's binding by dispersion, stays the hybrid's. As a test of the cut, the change from r²SCAN+rVV10 to HSE06-D3(BJ) in the barrier differs by 0.09 eV between cluster and slab, or 4% of that value.", "zero_point_terms": "They are harmonic, from the vibrations of 11 atoms at and around the reacting bonds, with all the others held. Each is for r²SCAN+rVV10's own states, and needn't suit a method whose value is between others.", "warnings": "The optimiser's points go through the program's interface for dynamics, which can warn of a trajectory's energy whenever the search jumps to an unrelated structure. A real change of electronic state at a given structure shows against its single point, and is then listed as a doubt."}, "known_errors": ["This sort of step missed our check against measurements. Against 6 measured barriers to the desorption of H₂ from Si, Ge and diamond, and of HCl and HBr from Ge, with zero-point terms added and the lowest of our mechanisms for each, r²SCAN+rVV10 was off by 0.33 eV on average (15% of their mean size), and too high in 4. On the same structures the error was 0.34 eV (15%) in HSE06-D3(BJ), 0.43 eV (19%) in rev-vdW-DF2, 0.49 eV (21%) in RPBE. Of 8 differences over 0.3 eV between those cases, r²SCAN+rVV10 had the right sign in 8, and was off by 0.63 eV (39%) on average. Most of the references rest on desorption peaks with an assumed prefactor, and are uncertain by about 15%. The largest misses, on diamond, are each for one mechanism. ", "In 94 random steps of this kind, a second search with two to four times the tries found a path more than 0.1 eV lower, or one with no barrier, in 6, where barriers averaged 1.0 eV. Six slower ones hadn't ended, and neither search can find a mechanism that wasn't among its routes.", "On our structures, mostly of non-metals, VASP's single points repeated 133 of r²SCAN+rVV10's barriers to 0.008 eV on average (1% of their mean size), and 159 reaction energies to 0.012 eV (1%). A finer k-mesh moved such values by under 0.01 eV on average (under 1%), and by 0.17 eV at most.", "Energies are electronic ones, extrapolated to no smearing, with no zero-point, thermal or entropy terms and no spin–orbit coupling. They hold for this slab and coverage, and the slab's size wasn't varied for this case."], "doubts": ["Some of these results are doubtful; see the notes after them."], "reacting_bonds": {"site_and_mechanism": "the two groups join and leave", "bonds_to_form": ["H303–H304"], "bonds_to_break": ["Si27–H303", "Ge28–H304"]}, "outcome": "One saddle was found on the path.", "values": [{"quantity": "barrier", "definition": "The energy of the saddle less that of the surface before the step.", "eV": {"r²SCAN+rVV10": 2.21, "CCSD(T) on a cluster": null, "HSE06-D3(BJ)": 2.19, "rev-vdW-DF2": 1.89, "RPBE": 1.96, "ωB97M-V on a cluster": 2.49}, "agreement": "The slab's 3 methods with dispersion span 0.32 eV, or 14% of r²SCAN+rVV10's value.", "zero_point_term_to_add_eV": {"r²SCAN+rVV10": -0.08}}, {"quantity": "reverse barrier", "definition": "The energy of the saddle less that of the path's end.", "eV": {"r²SCAN+rVV10": 0.01, "CCSD(T) on a cluster": null, "HSE06-D3(BJ)": 0.03, "rev-vdW-DF2": 0.03, "RPBE": 0.06, "ωB97M-V on a cluster": 0.21}, "agreement": "The slab's 3 methods with dispersion span 0.02 eV.", "zero_point_term_to_add_eV": {"r²SCAN+rVV10": 0.01}}, {"quantity": "largest rise", "definition": "Each method's own largest rise from one state to a later one, between the reactants and the products, among the states that it calculated. In r²SCAN+rVV10 it's from the surface before the step to the saddle.", "eV": {"r²SCAN+rVV10": 2.21, "CCSD(T) on a cluster": null, "HSE06-D3(BJ)": 2.19, "rev-vdW-DF2": 1.94, "RPBE": 1.96, "ωB97M-V on a cluster": 2.49}, "agreement": "The slab's 3 methods with dispersion span 0.27 eV, or 12% of r²SCAN+rVV10's value.", "zero_point_term_to_add_eV": {"r²SCAN+rVV10": -0.08}}, {"quantity": "reaction energy", "definition": "The energy of the products apart less that of the surface before the step. It's negative where the step releases energy. The surface after is the lowest of 3 relaxed forms.", "eV": {"r²SCAN+rVV10": 2.01, "CCSD(T) on a cluster": null, "HSE06-D3(BJ)": 2.06, "rev-vdW-DF2": 1.94, "RPBE": 1.73, "ωB97M-V on a cluster": null}, "agreement": "The slab's 3 methods with dispersion agree on the sign, and span 0.12 eV, or 6% of r²SCAN+rVV10's value. RPBE, without dispersion, has the same sign as r²SCAN+rVV10.", "zero_point_term_to_add_eV": {"r²SCAN+rVV10": -0.15}}, {"quantity": "reaction energy before anything leaves", "definition": "The energy of the path's end less that of the surface before the step.", "eV": {"r²SCAN+rVV10": 2.2, "CCSD(T) on a cluster": null, "HSE06-D3(BJ)": 2.16, "rev-vdW-DF2": 1.86, "RPBE": 1.9, "ωB97M-V on a cluster": 2.29}, "agreement": "The slab's 3 methods with dispersion agree on the sign, and span 0.34 eV, or 15% of r²SCAN+rVV10's value. RPBE, without dispersion, has the same sign as r²SCAN+rVV10.", "zero_point_term_to_add_eV": {"r²SCAN+rVV10": -0.08}}, {"quantity": "desorption energy of what leaves", "definition": "The energy of the products apart less that of the path's end. It includes the surface's relaxation afterwards, and no barrier to it was searched for.", "eV": {"r²SCAN+rVV10": -0.19, "CCSD(T) on a cluster": null, "HSE06-D3(BJ)": -0.11, "rev-vdW-DF2": 0.08, "RPBE": -0.17, "ωB97M-V on a cluster": null}, "agreement": "The slab's 3 methods with dispersion disagree on the sign, and span 0.27 eV, or 142% of r²SCAN+rVV10's value. RPBE, without dispersion, has the same sign as r²SCAN+rVV10.", "zero_point_term_to_add_eV": {"r²SCAN+rVV10": -0.06}}], "rate_constants": {"about": "log₁₀ of rates in s⁻¹ over one saddle at one site, by harmonic transition-state theory. Each takes its method's energies, and r²SCAN+rVV10's quantum vibrations of the atoms that the zero-point terms cover, with those under 50 cm⁻¹ raised to that. The spread is that of the methods with dispersion. It isn't the whole error, since tunnelling, other paths, anharmonic motion and the other atoms' entropy are left out. None is given where a barrier is too low for the theory, or from a molecule that the method binds by under 3kT. They haven't been checked against measurements, and aren't rates of growth or etching.", "tables": [{"of": "From the surface before the step over the saddle.", "rates": [{"celsius": 400, "log10_per_second": {"r²SCAN+rVV10": -2.2, "HSE06-D3(BJ)": -2.2, "rev-vdW-DF2": 0.1, "RPBE": -0.4, "ωB97M-V on a cluster": -4.4}, "spread_in_decades": 4.5}, {"celsius": 600, "log10_per_second": {"r²SCAN+rVV10": 1.6, "HSE06-D3(BJ)": 1.6, "rev-vdW-DF2": 3.4, "RPBE": 3.0, "ωB97M-V on a cluster": -0.1}, "spread_in_decades": 3.5}, {"celsius": 800, "log10_per_second": {"r²SCAN+rVV10": 4.0, "HSE06-D3(BJ)": 4.0, "rev-vdW-DF2": 5.4, "RPBE": 5.1, "ωB97M-V on a cluster": 2.6}, "spread_in_decades": 2.8}, {"celsius": 1000, "log10_per_second": {"r²SCAN+rVV10": 5.6, "HSE06-D3(BJ)": 5.7, "rev-vdW-DF2": 6.9, "RPBE": 6.6, "ωB97M-V on a cluster": 4.5}, "spread_in_decades": 2.4}]}]}, "notes": ["CCSD(T) on a cluster gave no energy for the saddle, the path's end and the surface after the step. Its T₁ diagnostic of 0.050 is too large for one reference to be trusted.", "ωB97M-V on a cluster gave no energy for the surface after the step. A closed shell or a doublet on the cluster can't stand for the slab's spin."], "states": {"about": "All of these are r²SCAN+rVV10's, unless a key names another method. An atom's number is its place in the cell, and a bonded neighbour is any atom within about 1.3 times the sum of the covalent radii, which at a saddle can be a mere contact. Energies count from the surface before the step, with any arriving gas far away. An imaginary wavenumber is from DFT's curvature along a direction that the optimiser's model gave, so its size is a lower limit. Stiff vibrations are the harmonic ones above 1300 cm⁻¹, of the atoms around the reacting bonds alone. Bader's charges are left out where their basins were doubtful, and on a slab with covalent bonds between like atoms, where their signs can mislead. Löwdin's are on another scale, and are too positive by the electrons that their orbitals miss, as their mean shows. Atoms' moments are Hirshfeld's. A slab's gap and edges are those of the whole thin slab at its k-points, surface states and underside included, so they aren't the material's own. Those points omit Γ, so they can overstate even the slab's gap, and serve only to compare states. Where a molecule has no bound empty level, its LUMO is a state of its box. The dipole is the whole cell's, and is positive where its positive end is on top.", "in_order": [{"state": "the surface before the step", "is": "a minimum", "energy_eV": 0.0, "lengths_Å": {"H303–H304": 3.68, "Si27–H303": 1.5, "Ge28–H304": 1.54}, "stiff_vibrations_per_cm": [2042, 2137, 2159, 2166], "bonded_neighbours_Å": {"Si27": "H303 1.50, Si59 2.34, Si3 2.36, Si58 2.36", "Ge28": "H304 1.54, Si59 2.38, Si4 2.39, Si60 2.40", "H303": "Si27 1.50", "H304": "Ge28 1.54"}, "loewdin_charges_e": {"Si27": 0.13, "Ge28": 0.01, "H303": -0.05, "H304": -0.02, "mean of all atoms": 0.04}, "gap_eV": {"r²SCAN+rVV10": 1.98, "HSE06-D3(BJ)": 2.43}, "band_edges_from_the_vacuum_eV": {"r²SCAN+rVV10": {"highest_filled": -5.39, "lowest_empty": -3.42}, "HSE06-D3(BJ)": {"highest_filled": -5.65, "lowest_empty": -3.22}}, "dipole_e_Å": 0.44}, {"state": "the path's start", "is": "a minimum", "energy_eV": 0.0, "lengths_Å": {"H303–H304": 3.68, "Si27–H303": 1.5, "Ge28–H304": 1.54}}, {"state": "the saddle", "is": "a saddle", "energy_eV": 2.21, "lengths_Å": {"H303–H304": 0.78, "Si27–H303": 2.41, "Ge28–H304": 2.49}, "angles_deg": {"Si27–H303–H304": 118, "Ge28–H304–H303": 137}, "imaginary_wavenumber_per_cm": 87, "stiff_vibrations_per_cm": [2144, 2166, 3740], "bonded_neighbours_Å": {"Si27": "Si59 2.29, Si3 2.33, Si58 2.33", "Ge28": "Si59 2.39, Si4 2.43, Si60 2.43", "H303": "H304 0.78", "H304": "H303 0.78"}, "loewdin_charges_e": {"Si27": 0.16, "Ge28": -0.22, "H303": 0.0, "H304": 0.05, "mean of all atoms": 0.04}, "gap_eV": {"r²SCAN+rVV10": 0.72, "HSE06-D3(BJ)": 0.98}, "dipole_e_Å": 0.39}, {"state": "the path's end", "is": "a minimum", "energy_eV": 2.2, "lengths_Å": {"H303–H304": 0.75, "Si27–H303": 2.83, "Ge28–H304": 2.81}, "stiff_vibrations_per_cm": [2139, 2164, 4198], "bonded_neighbours_Å": {"Si27": "Si59 2.28, Si3 2.33, Si58 2.33", "Ge28": "Si59 2.40, Si60 2.44, Si4 2.45", "H303": "H304 0.75", "H304": "H303 0.75"}, "loewdin_charges_e": {"Si27": 0.21, "Ge28": -0.24, "H303": 0.02, "H304": 0.04, "mean of all atoms": 0.04}, "gap_eV": {"r²SCAN+rVV10": 0.64, "HSE06-D3(BJ)": 0.96}, "dipole_e_Å": 0.39}, {"state": "the surface after the step", "is": "a minimum", "stiff_vibrations_per_cm": [2158, 2165], "bonded_neighbours_Å": {"Si27": "Si59 2.32, Si3 2.34, Si58 2.35", "Ge28": "Si59 2.37, Si4 2.39, Si60 2.40"}, "loewdin_charges_e": {"Si27": 0.01, "Ge28": -0.07, "mean of all atoms": 0.04}, "moments_muB": {"cell": 2.0, "Si27": 0.59, "Ge28": 0.56}, "gap_eV": {"r²SCAN+rVV10": 0.99, "HSE06-D3(BJ)": 1.36}, "band_edges_from_the_vacuum_eV": {"r²SCAN+rVV10": {"highest_filled": -5.03, "lowest_empty": -4.04}, "HSE06-D3(BJ)": {"highest_filled": -5.22, "lowest_empty": -3.86}}, "dipole_e_Å": 0.43}, {"state": "the leaving gas", "is": "a molecule of H₂", "lengths_Å": {"H303–H304": 0.74}, "stiff_vibrations_per_cm": [4429], "bonded_neighbours_Å": {"H303": "H304 0.74", "H304": "H303 0.74"}, "loewdin_charges_e": {"H303": 0.04, "H304": 0.04, "mean of all atoms": 0.04}, "homo_lumo_gap_eV": {"r²SCAN+rVV10": 10.91, "HSE06-D3(BJ)": 11.48}}]}, "structures": {"about": "Positions in Å of the reacting groups and the atoms that hold them, with the vacuum along +z. The slab is periodic in its plane, so two bonded atoms may be printed a cell apart. The minima and saddles are r²SCAN+rVV10's.", "the path's start": "Si3 8.39 15.39 15.00; Si4 10.80 15.41 15.03; Si27 7.75 13.48 13.77; Ge28 11.47 13.47 13.80; Si58 5.76 13.48 12.50; Si59 9.59 13.38 12.33; Si60 13.48 13.48 12.49; H303 7.77 12.27 14.64; H304 11.45 12.22 14.69", "the saddle": "Si3 8.43 15.44 14.96; Si4 10.84 15.33 14.97; Si27 7.80 13.74 13.50; Ge28 11.47 13.21 13.97; Si58 5.72 13.45 12.47; Si59 9.73 13.36 12.34; Si60 13.42 13.48 12.53; H303 8.76 12.13 15.02; H304 9.53 12.08 15.05", "the path's end": "Si3 8.45 15.44 14.95; Si4 10.86 15.32 14.96; Si27 7.81 13.81 13.42; Ge28 11.51 13.15 14.04; Si58 5.72 13.45 12.46; Si59 9.78 13.32 12.38; Si60 13.40 13.49 12.54; H303 8.55 11.93 15.39; H304 9.30 11.96 15.30"}, "notes_on_the_results": {"doubts": ["A further relaxation, which began with an unpaired electron on each lone dangling bond, lowered the surface after the step by 0.28 eV in r²SCAN+rVV10, and the values use that form. The way to it wasn't calculated, and any other state with two such bonds may be too high by about as much.", "The products apart lie below the path's end, so the surface or the molecule has rearranged, and the desorption energy is no plain binding energy.", "The total spin changes between the path's end and the products apart. The crossing between the spin states wasn't calculated, and may lie higher or slow the step.", "The program warned of the electronic state or energy of the surface after the step (changed order)."]}, "run_times": ["relaxations with the learned potential PET-MAD and D3(BJ) (304 atoms): 37 s on 8 vCPUs (Intel Xeon).", "search for the step's paths with the learned potential PET-MAD and D3(BJ) (304 atoms): 1,785 s on 16 vCPUs (AMD EPYC).", "r²SCAN+rVV10 relaxation in our DFT code, with the learned potential PET-MAD choosing the steps, 6 runs (302 to 304 atoms): 137 to 454 s each on 16 vCPUs (AMD EPYC).", "a run of our DFT code that needed more memory, 11 runs (302 to 304 atoms): 178 to 1,174 s each on 16 vCPUs (AMD EPYC, Intel Xeon).", "r²SCAN+rVV10 single point in our DFT code, with a search for lower electronic states, 9 runs (302 to 304 atoms): 202 to 795 s each on 32 vCPUs (AMD EPYC, Intel Xeon).", "r²SCAN+rVV10 search for saddles and their ends in our DFT code, with the learned potential PET-MAD choosing the steps (304 atoms): 1,281 s on 16 vCPUs (AMD EPYC).", "r²SCAN+rVV10 relaxation of a molecule in our DFT code, with the learned potential PET-MAD choosing the steps (2 atoms): 18 s on 8 vCPUs (Intel Xeon).", "r²SCAN+rVV10 single point of a molecule in our DFT code, with a search for lower electronic states (2 atoms): 25 s on 8 vCPUs (Intel Xeon).", "rev-vdW-DF2 single point of a molecule in our DFT code, with a search for lower electronic states (2 atoms): 26 s on 8 vCPUs (Intel Xeon).", "RPBE single point of a molecule in our DFT code, with a search for lower electronic states (2 atoms): 16 s on 8 vCPUs (Intel Xeon).", "HSE06-D3(BJ) single point of a molecule in our DFT code, with a search for lower electronic states (2 atoms): 13 s on 8 vCPUs (Intel Xeon).", "rev-vdW-DF2 single point in our DFT code, with a search for lower electronic states (304 atoms): 179 s on 32 vCPUs (AMD EPYC).", "RPBE single point in our DFT code, with a search for lower electronic states (304 atoms): 181 s on 16 vCPUs (AMD EPYC).", "HSE06-D3(BJ) single point in our DFT code, with a search for lower electronic states (304 atoms): 52 s on one H200.", "rev-vdW-DF2 single points on 3 structures in our DFT code, with a search for lower electronic states (304 atoms): 1,308 s on 32 vCPUs (Intel Xeon).", "RPBE single points on 3 structures in our DFT code, with a search for lower electronic states (304 atoms): 1,551 s on 16 vCPUs (AMD EPYC).", "HSE06-D3(BJ) single points on 3 structures in our DFT code, with a search for lower electronic states (304 atoms): 6,270 s on 32 vCPUs (AMD EPYC 9755).", "r²SCAN+rVV10 force constants by finite differences in our DFT code, 4 runs (302 to 304 atoms): 2,509 to 6,299 s each on 16 vCPUs (AMD EPYC).", "r²SCAN+rVV10 force constants by finite differences in our DFT code (2 atoms): 31 s on 8 vCPUs (Intel Xeon).", "single points of a molecule or a capped cluster in HSE06-D3(BJ), ωB97M-V, r²SCAN+rVV10, in a triple-zeta basis, in our DFT code, 4 runs (2 to 21 atoms): 7 to 33 s each on 8 vCPUs (AMD EPYC).", "CCSD(T) of a molecule or a capped cluster in a triple-zeta basis, with MP2 in a quadruple-zeta one, in our DFT code, 3 runs (21 atoms): 138 to 184 s each on 16 vCPUs (AMD EPYC).", "CCSD(T) of a molecule or a capped cluster in a triple-zeta basis, with MP2 in a quadruple-zeta one, in our DFT code (2 atoms): 7 s on 8 vCPUs (AMD EPYC)."]}